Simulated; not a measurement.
{"formula": "CsRb2PbBr5", "space_group": "Immm", "property": "spin–orbit splittings at the band edges", "method": {"name": "r²SCAN with spin–orbit coupling", "program": "dft", "known_error": "In our tests on 11 semiconductors with no atom heavier than tellurium, r²SCAN's split-off energies were typically 5% under the measured ones (in Carrier and Wei, arXiv:cond-mat/0403409), while its gaps are usually too narrow, and its spin splittings have had only one test against measurement (Sakano et al., arXiv:1205.3005)."}, "notes": ["The bands, and so the gap, were made self-consistent with spin–orbit coupling, with no atom moved.", "The crystal has an inversion, which with time reversal keeps every level twofold, so no band's spins are split.", "Coordinates of k are in the reciprocal axes of the conventional cell.", "The remaining notes are on the crystal's structure and ground state.", "Without spin–orbit coupling, the gap in r²SCAN+rVV10 of a halide of Tl or Pb is typically about 10% too narrow.", "With spin–orbit coupling a gap in r²SCAN+rVV10 is usually too narrow, so it needn't be nearer the real one than the gap without."], "values": {"r²SCAN_gap_without_the_coupling_eV": 3.05, "r²SCAN_gap_with_the_coupling_eV": 2.42, "valence_top_at": "zone-boundary point k = (0.5, 0.5, 0)", "conduction_bottom_at": "zone-boundary point k = (0.5, 0, 0.5)", "valence_spin_splitting_meV": 0, "valence_spin_splitting_coefficient_α_eV_Å": 0, "conduction_spin_splitting_meV": 0, "conduction_spin_splitting_coefficient_α_eV_Å": 0}, "structure": {"cell": {"a": 5.715, "b": 8.024, "c": 16.556}, "sites": [["Cs", "2a", 0, 0, 0], ["Rb", "4j", 0.5, 0, 0.2968], ["Pb", "2c", 0.5, 0.5, 0], ["Br", "2d", 0.5, 0, 0.5], ["Br", "8l", 0, 0.254, 0.3671]], "relaxed_in": "r²SCAN+rVV10", "starting_structure": "a calculated one from the Alexandria database"}, "ground_state": {"method": "r²SCAN+rVV10", "program": "dft", "energy_above_hull_meV_per_atom": 55, "magnetic_order": "none"}, "notes_on_the_results": {"notes": ["Without the coupling, the conduction edge at the zone-boundary point k = (0.5, 0, 0.5) has three levels within 884 meV. With it, the second pair of levels there lies 1.46 eV higher than the first, and the third 1.79 eV higher. The closest fit to one threefold level has a split-off energy of 1.41 eV. That doesn't count as a value, since levels so far apart may be unrelated, and fit by chance.", "Without the coupling, the valence edge isn't a threefold level that lies clear of the other bands, so it gets no split-off energy."]}, "run_times": {"this_property": ["r²SCAN single point, 2 runs (9 atoms): 11 s (24 k-points) and 21 s (120 k-points) on 4 vCPUs (Intel Xeon).", "r²SCAN single point with band energies, 3 runs (9 atoms, 24 k-points): from 14 s (bands at 11 k-points) to 20 s (bands at 60 k-points) on 4 vCPUs (Intel Xeon), summing to 49 s.", "r²SCAN+SOC single point with band energies (9 atoms, 24 k-points, with a search for the band edges over many further k-points): 13 s on 16 vCPUs (Intel Xeon).", "Together these used 8.9 vCPU-minutes."]}}